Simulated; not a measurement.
{"formula": "LiRhI4", "space_group": "C2/m", "property": "refractive index and optical absorption", "method": {"name": "r²SCAN+rVV10 by independent particles, moved to HSE06's gap, without excitons, local fields, phonons or spin–orbit coupling", "program": "dft", "known_error": "In our tests on 54 crystals with direct gaps over 1.2 eV, it missed the refractive index measured below the gap by 3% on average, while Abbe numbers were about a quarter too high, and absorption near the edge was often only half the measured."}, "notes": ["Local fields would lower the index and the absorption most for light polarised perpendicular to its layers. In our tests on four layered semiconductors, that index less the one within the layers was 0.2 to 0.6 too high, so a large birefringence may be half the real one, and a small one many times too small or of the wrong sign. If p, d or f levels of I form a band edge, spin–orbit coupling mixes them, which can brighten a weak or forbidden transition, though not one that parity forbids.", "The onsets share the error of HSE06's gap. In our tests on 13 compounds of Ru, Rh or Os without moments, to which it gave under 2.3 eV, HSE06's gap was always wider than the measured one, by 0.35 eV on average.", "Coordinates of k are in the reciprocal axes of the conventional cell."], "caution": "Some of these results are doubtful; see the notes after them.", "structure": {"cell": {"a": 12.917, "b": 3.994, "c": 7.066, "beta": 99.96}, "sites": [["Li", "2a", 0, 0, 0], ["Rh", "2d", 0, 0.5, 0.5], ["I", "4i", 0.1161, 0, 0.3905], ["I", "4i", 0.375, 0, 0.1503]], "relaxed_in": "r²SCAN+rVV10", "starting_structure": "a calculated one from the Alexandria database"}, "values": {"refractive_index_at_long_wavelengths": 2.76, "electronic_permittivity": 7.63, "refractive_index_at_589_nm": 3.76, "refractive_index_at_589_nm_by_polarisation": {"along b": 3.72, "at 48° from a": 3.65, "at 38° from c": 3.96}, "birefringence_at_long_wavelengths": 0.086, "birefringence_at_589_nm": 0.309, "abbe_number": null, "onset_of_direct_absorption_at_1_per_μm_eV": 1.9, "onset_above_band_gap_eV": 0.56, "onset_of_direct_absorption_at_10_per_μm_eV": 2.01, "direct_absorption_at_589_nm_per_μm": 24, "efficiency_of_an_ideal_solar_cell_0.5_μm_thick_by_direct_absorption_percent": 16.4}, "ground_state": {"method": "r²SCAN+rVV10", "program": "dft", "energy_above_hull_meV_per_atom": 34, "magnetic_order": "none"}, "notes_on_the_results": {"notes": ["Every transition is moved up by 0.61 eV, which makes the least direct gap 1.82 eV, as in HSE06. The band gap in HSE06 is 1.34 eV, and without phonons nothing is absorbed between the two.", "The transition across r²SCAN+rVV10's least direct gap, at a point near k = (0.47, 0.14, 0.21), is forbidden or nearly so: its Kane energy 2|p|²/m is under 0.01 eV. The first transition at that point whose mean Kane energy is 1 eV or more lies 2.14 eV higher.", "The polarisations' onsets lie close together: their spread, from where one reaches 1 per μm to where all do, is 0.07 eV.", "Up to 9 eV, the mean ε₂, smoothed by 0.1 eV, has peaks of 10 at 2.6 eV, 6.2 at 3.6 eV, 2.7 at 5.8 eV and 7.5 at 8.2 eV.", "Light of 589 nm lies above the direct gap, so the index there is the real part of a complex one, which we haven't tested and which can change fast with the wavelength. The mean index doesn't rise from 656 nm to 486, where it is 3.64 and 3.29, so it has no Abbe number.", "Sunlight (AM1.5G) offers 35.0 mA/cm² above the band gap of 1.34 eV, of which a film 500 nm thick on a mirror, with no reflection at its front, absorbs 17.4 by direct transitions. With only the radiative loss of a perfect absorber with that gap, a film's efficiency would be 16.4%. With so indirect a gap a real film also absorbs with a phonon's help, as silicon does, and could be far more efficient.", "Spin–orbit coupling, which is left out, narrows the least direct gap by 0.15 eV, and may move the onsets by as much.", "The remaining notes are on the crystal's structure and ground state.", "In our tests on compounds of Rh, Ir, Pd, Pt or Au with oxygen or a halogen, so narrow a gap in r²SCAN+rVV10 was typically 45 to 65% narrower than HSE06's, which may itself be too wide."]}, "run_times": {"this_property": ["HSE06 single point with band energies (6 atoms, 96 k-points, bands at 7 k-points): 31 s on 16 vCPUs (Intel Xeon).", "r²SCAN+rVV10 single point with independent-particle optics (6 atoms, 200 k-points, 100-point k-mesh for the optics, 82 bands, k·p interpolation between the k-points): 73 s on 4 vCPUs (Intel Xeon).", "r²SCAN+rVV10 single point with independent-particle optics (6 atoms, 200 k-points, 1 k-point for the optics, 16 empty bands): 41 s on 4 vCPUs (Intel Xeon).", "Together these used 16 vCPU-minutes."]}}